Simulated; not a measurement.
{"material": "Zr(0001) on B-ended HfB₂(0001) (aluminium diboride structure)", "family": "metal films on borides", "design": {"metal": "Zr(0001)", "substrate": "HfB2(0001):B"}, "interface": "Zr(0001) on B-ended HfB₂(0001) (aluminium diboride structure)", "metal_structure": "hcp", "model": "A clean film on a clean face, at 0 K. It is strained to a common cell with at least six of its atoms to a layer, and never to a smaller one or a multiple of that, even where the two lattices match, so it usually meets the face at many different sites. The work of adhesion is the work to part them, or twice the metal's surface energy if that is less. The contact angle follows from it by the Young–Dupré equation.", "method": "r²SCAN+rVV10 with PAW at 450 eV, in the DFT code. The learned potential PET-MAD searched for the face's reconstruction and the film's placing, and DFT relaxed the lowest that it found, with the ceramic's lower half held and the film's outer layers rigid. There is no dipole correction. Each material's crystal and surface energy, and an insulator's band edges, were calculated once beforehand, and aren't among this design's timed runs.", "check_against_measurements": {"summary": "The work of adhesion was compared with published wetting, mostly read at second hand (Samsonov 1973, Passerone 2006 and 2007, and others). Nearly all is of liquid drops, whose works were divided by 0.78, the median ratio of the liquids' measured tensions to the calculated surface energies. On 18 pairs, changes were 1.21 J/m² off, against 1.36 for predicting none. All 18 were calculated to wet fully, though 13 were measured at over 90°, perhaps on oxidised faces. Each value is then twice the metal's surface energy, whatever the substrate. With one disputed pair, Cu on TiB₂, the method is no better than predicting no change. The height is unchecked. Those pairs are all on TiB₂, ZrB₂ and HfB₂, so the other borides are unchecked, as are films of Sb, Bi and compounds.", "properties": {"work of adhesion": {"bar": "missed, with an error in a change of 1.21 J/m² where at most 0.45 was allowed, and 55% of signs right where 80% were needed", "least_change_taken_as_resolved": "1.3 J/m²"}}}, "known_limit": "The work to part is the strained film's, while the metal's surface energy is the unstrained one. The contact angle, the cap on the work of adhesion and any interface energy therefore mix the two, and may be biased where the strain changes the film's area by over 5%, as it does in this cell. The size of that bias wasn't calculated.", "caution": "Some of these results are doubtful; see the notes after them.", "work_of_adhesion_J_per_m2": 3.9, "work_to_part_J_per_m2": 8.21, "work_to_part_before_sides_relax_J_per_m2": 8.8, "work_to_part_by_PET_MAD_J_per_m2": 7.2, "given_back_as_sides_relax_J_per_m2": {"film": 0.44, "ceramic": 0.15}, "contact_angle_degrees": 0, "metal_surface_energy_J_per_m2": 1.95, "ceramic_surface_energy_mean_of_both_faces_J_per_m2": 4.41, "first_layer_above_highest_ceramic_atom_angstrom": 1.73, "first_layer_to_nearest_ceramic_atom": {"Zr–Hf": {"least_angstrom": 3.44, "mean_angstrom": 3.46, "film_atoms": 7, "film_atoms_near_the_least": 7, "near_means_within_angstrom": 0.35}, "Zr–B": {"least_angstrom": 2.48, "mean_angstrom": 2.49, "film_atoms": 7, "film_atoms_near_the_least": 7, "near_means_within_angstrom": 0.35}}, "in_the_top_angstrom_of_a_cell_of_the_bare_face": "2 B", "area_angstrom2": 59.5, "film_principal_strains": [-0.0313, -0.0313], "angle_as_laid_between_film_shortest_in_plane_bond_and_face_shortest_repeat_degrees": 21.8, "k_mesh": [4, 4, 1], "structure_relaxed_by_PET_MAD": {"cell_angstrom": [[-7.831, 2.713, 0.0], [1.566, -8.138, 0.0], [0.0, 0.0, 29.442]], "elements": ["Hf", "Hf", "Hf", "Hf", "Hf", "Hf", "Hf", "B", "B", "B", "B", "B", "B", "B", "B", "B", "B", "B", "B", "B", "B", "Hf", "Hf", "Hf", "Hf", "Hf", "Hf", "Hf", "B", "B", "B", "B", "B", "B", "B", "B", "B", "B", "B", "B", "B", "B", "Hf", "Hf", "Hf", "Hf", "Hf", "Hf", "Hf", "B", "B", "B", "B", "B", "B", "B", "B", "B", "B", "B", "B", "B", "B", "Zr", "Zr", "Zr", "Zr", "Zr", "Zr", "Zr", "Zr", "Zr", "Zr", "Zr", "Zr", "Zr", "Zr", "Zr", "Zr", "Zr", "Zr", "Zr", "Zr", "Zr", "Zr", "Zr", "Zr", "Zr", "Zr", "Zr", "Zr"], "positions_angstrom": [[-3.132, -5.425, 5.5], [-4.698, -2.713, 5.5], [-6.264, 0.0, 5.5], [0.0, -5.425, 5.5], [-1.566, -2.713, 5.5], [-3.132, 0.0, 5.5], [-6.264, -5.425, 5.5], [-3.132, -3.617, 7.176], [-4.698, -0.904, 7.176], [-6.264, 1.808, 7.176], [0.001, -3.617, 7.176], [-1.566, -0.904, 7.176], [-1.566, -6.33, 7.176], [-6.264, -3.617, 7.176], [-1.567, -4.521, 7.176], [-3.133, -1.808, 7.176], [-4.699, 0.905, 7.176], [-6.265, -1.808, 7.176], [-0.0, -1.808, 7.176], [-0.0, -7.233, 7.176], [-4.699, -4.521, 7.176], [-3.132, -5.425, 8.914], [-4.698, -2.713, 8.914], [-6.265, 0.0, 8.914], [-0.0, -5.425, 8.914], [-1.566, -2.713, 8.914], [-3.132, 0.0, 8.914], [0.0, 0.0, 8.914], [-3.131, -3.618, 10.66], [-4.697, -0.905, 10.659], [-6.264, 1.808, 10.66], [0.001, -3.618, 10.66], [-1.565, -0.905, 10.659], [-1.565, -6.33, 10.659], [-6.263, -3.618, 10.66], [-1.565, -4.521, 10.659], [-3.131, -1.809, 10.659], [-4.697, 0.904, 10.659], [-6.263, -1.808, 10.659], [0.001, -1.808, 10.659], [0.002, -7.234, 10.659], [-4.697, -4.521, 10.66], [-3.132, -5.425, 12.404], [-4.696, -2.711, 12.405], [-6.264, 0.003, 12.4], [-0.0, -5.423, 12.4], [-1.565, -2.711, 12.402], [-3.131, 0.001, 12.4], [-0.0, 0.001, 12.404], [-3.129, -3.62, 14.124], [-4.695, -0.901, 14.125], [-6.271, 1.812, 14.126], [0.002, -3.613, 14.123], [-1.567, -0.904, 14.13], [-1.565, -6.329, 14.125], [-6.261, -3.611, 14.119], [-1.569, -4.52, 14.123], [-3.125, -1.808, 14.128], [-4.698, 0.903, 14.126], [-6.26, -1.804, 14.119], [0.001, -1.804, 14.129], [-0.0, -7.226, 14.126], [-4.699, -4.519, 14.123], [-6.292, -5.396, 15.88], [-7.812, -8.153, 15.901], [-7.828, -2.685, 15.874], [-9.389, -5.421, 15.908], [-12.507, 0.009, 15.866], [-3.142, -5.455, 15.874], [-6.263, 0.002, 15.89], [-5.223, -2.853, 18.798], [-5.498, -6.028, 18.759], [-7.645, -0.91, 18.63], [-8.052, -4.072, 18.652], [-8.535, -7.034, 18.732], [-10.445, -1.967, 18.756], [-3.136, -7.867, 18.695], [-6.275, -4.257, 21.372], [-6.722, -7.357, 21.372], [-8.736, -2.32, 21.372], [-9.184, -5.42, 21.372], [-11.197, -0.382, 21.372], [-3.814, -6.195, 21.372], [-5.828, -1.157, 21.372], [-5.156, -2.836, 23.942], [-5.604, -5.936, 23.942], [-7.617, -0.898, 23.942], [-8.065, -3.999, 23.942], [-8.512, -7.099, 23.942], [-10.526, -2.061, 23.942], [-3.143, -7.874, 23.942]]}, "structure_relaxed_by_DFT": {"cell_angstrom": [[-7.831, 2.713, 0.0], [1.566, -8.138, 0.0], [0.0, 0.0, 29.442]], "elements": ["Hf", "Hf", "Hf", "Hf", "Hf", "Hf", "Hf", "B", "B", "B", "B", "B", "B", "B", "B", "B", "B", "B", "B", "B", "B", "Hf", "Hf", "Hf", "Hf", "Hf", "Hf", "Hf", "B", "B", "B", "B", "B", "B", "B", "B", "B", "B", "B", "B", "B", "B", "Hf", "Hf", "Hf", "Hf", "Hf", "Hf", "Hf", "B", "B", "B", "B", "B", "B", "B", "B", "B", "B", "B", "B", "B", "B", "Zr", "Zr", "Zr", "Zr", "Zr", "Zr", "Zr", "Zr", "Zr", "Zr", "Zr", "Zr", "Zr", "Zr", "Zr", "Zr", "Zr", "Zr", "Zr", "Zr", "Zr", "Zr", "Zr", "Zr", "Zr", "Zr", "Zr", "Zr"], "positions_angstrom": [[-3.132, -5.425, 5.5], [-4.698, -2.713, 5.5], [-6.264, 0.0, 5.5], [0.0, -5.425, 5.5], [-1.566, -2.713, 5.5], [-3.132, 0.0, 5.5], [-6.264, -5.425, 5.5], [-3.132, -3.617, 7.176], [-4.698, -0.904, 7.176], [-6.264, 1.808, 7.176], [0.001, -3.617, 7.176], [-1.566, -0.904, 7.176], [-1.566, -6.33, 7.176], [-6.264, -3.617, 7.176], [-1.567, -4.521, 7.176], [-3.133, -1.808, 7.176], [-4.699, 0.905, 7.176], [-6.265, -1.808, 7.176], [-0.0, -1.808, 7.176], [-0.0, -7.233, 7.176], [-4.699, -4.521, 7.176], [-3.132, -5.425, 8.914], [-4.698, -2.713, 8.914], [-6.265, 0.0, 8.914], [0.0, -5.425, 8.914], [-1.566, -2.713, 8.914], [-3.132, 0.0, 8.914], [0.0, 0.0, 8.914], [-3.132, -3.617, 10.658], [-4.699, -0.904, 10.657], [-6.265, 1.809, 10.658], [0.0, -3.617, 10.657], [-1.567, -0.904, 10.657], [-1.566, -6.33, 10.657], [-6.265, -3.617, 10.658], [-1.567, -4.521, 10.658], [-3.133, -1.809, 10.657], [-4.699, 0.904, 10.657], [-6.265, -1.808, 10.658], [-0.0, -1.809, 10.658], [-0.001, -7.234, 10.657], [-4.699, -4.521, 10.658], [-3.134, -5.427, 12.401], [-4.697, -2.713, 12.403], [-6.265, -0.0, 12.398], [-0.0, -5.425, 12.398], [-1.567, -2.714, 12.398], [-3.133, -0.0, 12.397], [-0.002, 0.001, 12.401], [-3.132, -3.621, 14.132], [-4.696, -0.903, 14.133], [-6.269, 1.809, 14.132], [-0.0, -3.616, 14.129], [-1.568, -0.904, 14.134], [-1.568, -6.332, 14.134], [-6.266, -3.614, 14.132], [-1.569, -4.524, 14.133], [-3.129, -1.809, 14.132], [-4.699, 0.901, 14.131], [-6.265, -1.808, 14.133], [-0.002, -1.808, 14.136], [-0.003, -7.232, 14.13], [-4.701, -4.522, 14.13], [-6.285, -5.414, 15.856], [-7.821, -8.151, 15.868], [-7.835, -2.699, 15.863], [-9.392, -5.426, 15.877], [-12.514, 0.007, 15.842], [-3.146, -5.447, 15.856], [-6.266, 0.001, 15.867], [-5.2, -2.843, 18.753], [-5.535, -5.991, 18.723], [-7.627, -0.9, 18.663], [-8.066, -4.067, 18.663], [-8.531, -7.043, 18.702], [-10.454, -2.005, 18.727], [-3.112, -7.853, 18.681], [-6.259, -4.258, 21.333], [-6.706, -7.358, 21.333], [-8.72, -2.32, 21.333], [-9.168, -5.42, 21.333], [-11.181, -0.382, 21.333], [-3.798, -6.195, 21.333], [-5.812, -1.157, 21.333], [-5.14, -2.837, 23.902], [-5.588, -5.937, 23.902], [-7.601, -0.899, 23.902], [-8.049, -3.999, 23.902], [-8.496, -7.099, 23.902], [-10.51, -2.062, 23.902], [-3.127, -7.874, 23.902]]}, "work_of_adhesion_is_capped": "The calculated work to part is larger than the metal's own work of cohesion, so the work of adhesion is the latter. The work to part is the interface's, and a margin of under about 0.1 J/m² doesn't settle which would break first.", "notes_on_the_results": {"warnings": ["The first layer's atoms have moved sideways against one another by 1.1 Å in rms, so that layer has turned or rearranged under the rest of the film, and the results are for that structure. In PET-MAD this placing takes 7.20 J/m² to part, against a median of 7.20 for all 16.", "Relaxed from where they part, the two sides would give 8.49 J/m². The work to part is less, since a side lies lower when it's relaxed as it was first made."]}, "run_times": ["search of a film's placings with PET-MAD (91 atoms): 53 s on 16 vCPUs (AMD EPYC).", "r²SCAN+rVV10 relaxation of a slab, 5 runs (28 to 91 atoms): 28 to 311 s each on 16 vCPUs (AMD EPYC, Intel Xeon)."]}